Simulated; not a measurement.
{"material": "amorphous P₁O₂.₁₄N₀.₂₄ on 4H-SiC", "family": "amorphous insulators on GaN and silicon carbide", "design": {"channel": "4H-SiC", "host": "P", "guest": null, "share": 0.4, "nitrogen": 0.1}, "what": "one periodic stack of amorphous P₁O₂.₁₄N₀.₂₄ and 4H-SiC(0001), with two interfaces", "formula": "C120H24N9O76P31Si120", "method": "Quenched from the melt with the learned potential PET-MAD, and partly relaxed in r²SCAN with the channel's inner planes held. The barriers use this stack's line-up, HSE06 edges for the channel, and dielectric-dependent PBE0 edges for the vibrating glass. The channel is two mirrored halves, whose backs are capped with hydrogen and face each other across a gap.", "check_against_measurements": {"summary": "Barriers for holes were compared with 18 photoemission values from three groups, mostly of simple oxides on GaN. A change of insulator within one group's values was 0.63 eV off, against 1.03 eV for predicting no change, but among the metal oxides alone it was hardly better than predicting no change. Barriers for electrons failed the same check (1.6 eV off, no better than no change), and oxynitrides, the interface's own dipole and the other properties are unchecked.", "properties": {"barrier for holes": {"bar": "missed, with an error in a change of 0.63 eV, where 0.5 was allowed and predicting no change gives 1.03", "least_change_taken_as_resolved": "0.65 eV"}}, "failed": {"barrier for electrons": "an error in a change of 1.63 eV, against a bar of 0.50 and 1.60 for predicting no change"}}, "known_limit": "Against 12 measured cases on GaN and SiC, ten of this method's conduction edges were within about 0.8 eV, as often high as low. MgO's was about 3 eV too low, and that of an oxide of Al and Ti 1.5 eV too high. So a change in the barrier for electrons between insulators was no better than predicting none.", "caveats": ["By our own rule, a cell is partly crystallised if its cations' strongest Bragg peak is over half a perfect crystal's. Glassy ones have 0.15 to 0.4 of it, and some lie between.", "The hybrid's gaps of these glasses can miss those of real films by about 2 eV either way. Silica's is 9.9 eV against a measured 8.9 (Afanas'ev and Stesmans, 2000), and MgO's barriers on GaN are 2.3 eV for holes and 0.1 for electrons, against a measured 1.2 and 2.8 (Supardan and colleagues, 2019)."], "quench_ps": 13.8, "partly_crystallised": false, "strongest_bragg_peak_of_the_cations": 0.334, "barriers_ev": {"electrons": 5.886, "holes": -0.347}, "r2scan_gap_at_one_k_point_ev": 0.097, "largest_force_left_ev_angstrom": 0.122, "structure_from_learned_potential": {"lattice_angstrom": [[9.228, 5.328, 0.0], [-9.228, 5.328, 0.0], [0.0, 0.0, 50.002]], "sites_fractional": [["Si", 0.9988, 0.5021, 0.5469], ["Si", 0.1635, 0.8311, 0.5471], ["Si", 0.9973, 0.0025, 0.5481], ["Si", 0.1805, 0.3434, 0.5501], ["Si", 0.3269, 0.6643, 0.5464], ["Si", 0.33, 0.1688, 0.5488], ["Si", 0.5092, 0.5075, 0.5472], ["Si", 0.6643, 0.8305, 0.5484], ["Si", 0.5033, 0.0052, 0.5476], ["Si", 0.6651, 0.3299, 0.5471], ["Si", 0.8363, 0.6681, 0.546], ["Si", 0.8308, 0.1692, 0.5497], ["C", 0.1636, 0.6678, 0.5339], ["C", 0.3319, 0.001, 0.5373], ["C", 0.1652, 0.1698, 0.5366], ["C", 0.3403, 0.5051, 0.5349], ["C", 0.4981, 0.8341, 0.5366], ["C", 0.4987, 0.3341, 0.5365], ["C", 0.6721, 0.6711, 0.5345], ["C", 0.8306, 0.0007, 0.5368], ["C", 0.6671, 0.1677, 0.5339], ["C", 0.8307, 0.4983, 0.5349], ["C", 0.0011, 0.8379, 0.5352], ["C", 0.0055, 0.3362, 0.538], ["Si", 0.1659, 0.6667, 0.4968], ["Si", 0.333, 0.0004, 0.498], ["Si", 0.1661, 0.1676, 0.498], ["Si", 0.3343, 0.5005, 0.4974], ["Si", 0.5, 0.8337, 0.4979], ["Si", 0.4994, 0.3332, 0.4978], ["Si", 0.6677, 0.6676, 0.497], ["Si", 0.8325, 0.0001, 0.4981], ["Si", 0.667, 0.1668, 0.4971], ["Si", 0.8325, 0.4991, 0.4971], ["Si", 0.0002, 0.8345, 0.4973], ["Si", 0.0013, 0.3337, 0.4985], ["C", 0.1667, 0.5, 0.4852], ["C", 0.3333, 0.8333, 0.4852], ["C", 0.1667, 1.0, 0.4852], ["C", 0.3333, 0.3333, 0.4852], ["C", 0.5, 0.6667, 0.4852], ["C", 0.5, 0.1667, 0.4852], ["C", 0.6667, 0.5, 0.4852], ["C", 0.8333, 0.8333, 0.4852], ["C", 0.6667, 1.0, 0.4852], ["C", 0.8333, 0.3333, 0.4852], ["C", 0.0, 0.6667, 0.4852], ["C", 0.0, 0.1667, 0.4852], ["Si", 0.1667, 0.5, 0.4474], ["Si", 0.3333, 0.8333, 0.4474], ["Si", 0.1667, 1.0, 0.4474], ["Si", 0.3333, 0.3333, 0.4474], ["Si", 0.5, 0.6667, 0.4474], ["Si", 0.5, 0.1667, 0.4474], ["Si", 0.6667, 0.5, 0.4474], ["Si", 0.8333, 0.8333, 0.4474], ["Si", 0.6667, 1.0, 0.4474], ["Si", 0.8333, 0.3333, 0.4474], ["Si", 0.0, 0.6667, 0.4474], ["Si", 0.0, 0.1667, 0.4474], ["C", 0.1667, 0.6667, 0.4347], ["C", 0.3333, 0.0, 0.4347], ["C", 0.1667, 0.1667, 0.4347], ["C", 0.3333, 0.5, 0.4347], ["C", 0.5, 0.8333, 0.4347], ["C", 0.5, 0.3333, 0.4347], ["C", 0.6667, 0.6667, 0.4347], ["C", 0.8333, 0.0, 0.4347], ["C", 0.6667, 0.1667, 0.4347], ["C", 0.8333, 0.5, 0.4347], ["C", 0.0, 0.8333, 0.4347], ["C", 0.0, 0.3333, 0.4347], ["Si", 0.1667, 0.6667, 0.397], ["Si", 0.3333, 0.0, 0.397], ["Si", 0.1667, 0.1667, 0.397], ["Si", 0.3333, 0.5, 0.397], ["Si", 0.5, 0.8333, 0.397], ["Si", 0.5, 0.3333, 0.397], ["Si", 0.6667, 0.6667, 0.397], ["Si", 0.8333, 0.0, 0.397], ["Si", 0.6667, 0.1667, 0.397], ["Si", 0.8333, 0.5, 0.397], ["Si", 0.0, 0.8333, 0.397], ["Si", 0.0, 0.3333, 0.397], ["C", 1.0, 0.5, 0.3845], ["C", 0.1667, 0.8333, 0.3845], ["C", 0.0, 0.0, 0.3845], ["C", 0.1667, 0.3333, 0.3845], ["C", 0.3333, 0.6667, 0.3845], ["C", 0.3333, 0.1667, 0.3845], ["C", 0.5, 0.5, 0.3845], ["C", 0.6667, 0.8333, 0.3845], ["C", 0.5, 1.0, 0.3845], ["C", 0.6667, 0.3333, 0.3845], ["C", 0.8333, 0.6667, 0.3845], ["C", 0.8333, 0.1667, 0.3845], ["Si", 1.0, 0.5, 0.3466], ["Si", 0.1667, 0.8333, 0.3466], ["Si", 0.0, 0.0, 0.3466], ["Si", 0.1667, 0.3333, 0.3466], ["Si", 0.3333, 0.6667, 0.3466], ["Si", 0.3333, 0.1667, 0.3466], ["Si", 0.5, 0.5, 0.3466], ["Si", 0.6667, 0.8333, 0.3466], ["Si", 0.5, 1.0, 0.3466], ["Si", 0.6667, 0.3333, 0.3466], ["Si", 0.8333, 0.6667, 0.3466], ["Si", 0.8333, 0.1667, 0.3466], ["C", 0.1667, 0.6667, 0.334], ["C", 0.3333, 0.0, 0.334], ["C", 0.1667, 0.1667, 0.334], ["C", 0.3333, 0.5, 0.334], ["C", 0.5, 0.8333, 0.334], ["C", 0.5, 0.3333, 0.334], ["C", 0.6667, 0.6667, 0.334], ["C", 0.8333, 0.0, 0.334], ["C", 0.6667, 0.1667, 0.334], ["C", 0.8333, 0.5, 0.334], ["C", 0.0, 0.8333, 0.334], ["C", 0.0, 0.3333, 0.334], ["H", 0.1667, 0.6667, 0.3126], ["H", 0.3333, 0.0, 0.3126], ["H", 0.1667, 0.1667, 0.3126], ["H", 0.3333, 0.5, 0.3126], ["H", 0.5, 0.8333, 0.3126], ["H", 0.5, 0.3333, 0.3126], ["H", 0.6667, 0.6667, 0.3126], ["H", 0.8333, 0.0, 0.3126], ["H", 0.6667, 0.1667, 0.3126], ["H", 0.8333, 0.5, 0.3126], ["H", 0.0, 0.8333, 0.3126], ["H", 0.0, 0.3333, 0.3126], ["Si", 0.995, 0.4971, 0.001], ["Si", 0.1758, 0.835, 0.0012], ["Si", 0.9962, 0.0006, 0.0018], ["Si", 0.1681, 0.3371, 0.0005], ["Si", 0.3283, 0.6569, 0.0001], ["Si", 0.3255, 0.1564, 0.9989], ["Si", 0.5043, 0.5023, 0.9996], ["Si", 0.6656, 0.8404, 0.9994], ["Si", 0.507, 0.0009, 0.0004], ["Si", 0.6685, 0.3318, 0.0002], ["Si", 0.8417, 0.6762, 0.9998], ["Si", 0.837, 0.171, 0.0017], ["C", 0.1647, 0.6636, 0.0121], ["C", 0.3395, 0.0014, 0.0128], ["C", 0.1654, 0.1672, 0.0117], ["C", 0.3375, 0.4985, 0.0131], ["C", 0.4957, 0.8288, 0.0119], ["C", 0.4972, 0.3292, 0.0098], ["C", 0.6716, 0.6728, 0.0109], ["C", 0.8317, 0.001, 0.0133], ["C", 0.6676, 0.1676, 0.0137], ["C", 0.8315, 0.5041, 0.0123], ["C", 0.0072, 0.8378, 0.0126], ["C", 0.0039, 0.3373, 0.0139], ["Si", 0.1662, 0.6658, 0.0505], ["Si", 0.335, 0.0008, 0.0506], ["Si", 0.1665, 0.167, 0.0503], ["Si", 0.3342, 0.4999, 0.0507], ["Si", 0.4992, 0.8323, 0.0503], ["Si", 0.4991, 0.332, 0.0497], ["Si", 0.6676, 0.6681, 0.05], ["Si", 0.8326, 0.0, 0.0509], ["Si", 0.6664, 0.1668, 0.0509], ["Si", 0.8329, 0.5009, 0.0505], ["Si", 0.0012, 0.8338, 0.0507], ["Si", 0.0009, 0.3343, 0.051], ["C", 0.1667, 0.5, 0.0628], ["C", 0.3333, 0.8333, 0.0628], ["C", 0.1667, 1.0, 0.0628], ["C", 0.3333, 0.3333, 0.0628], ["C", 0.5, 0.6667, 0.0628], ["C", 0.5, 0.1667, 0.0628], ["C", 0.6667, 0.5, 0.0628], ["C", 0.8333, 0.8333, 0.0628], ["C", 0.6667, 1.0, 0.0628], ["C", 0.8333, 0.3333, 0.0628], ["C", 0.0, 0.6667, 0.0628], ["C", 0.0, 0.1667, 0.0628], ["Si", 0.1667, 0.5, 0.1007], ["Si", 0.3333, 0.8333, 0.1007], ["Si", 0.1667, 1.0, 0.1007], ["Si", 0.3333, 0.3333, 0.1007], ["Si", 0.5, 0.6667, 0.1007], ["Si", 0.5, 0.1667, 0.1007], ["Si", 0.6667, 0.5, 0.1007], ["Si", 0.8333, 0.8333, 0.1007], ["Si", 0.6667, 1.0, 0.1007], ["Si", 0.8333, 0.3333, 0.1007], ["Si", 0.0, 0.6667, 0.1007], ["Si", 0.0, 0.1667, 0.1007], ["C", 0.1667, 0.6667, 0.1133], ["C", 0.3333, 0.0, 0.1133], ["C", 0.1667, 0.1667, 0.1133], ["C", 0.3333, 0.5, 0.1133], ["C", 0.5, 0.8333, 0.1133], ["C", 0.5, 0.3333, 0.1133], ["C", 0.6667, 0.6667, 0.1133], ["C", 0.8333, 0.0, 0.1133], ["C", 0.6667, 0.1667, 0.1133], ["C", 0.8333, 0.5, 0.1133], ["C", 0.0, 0.8333, 0.1133], ["C", 0.0, 0.3333, 0.1133], ["Si", 0.1667, 0.6667, 0.1511], ["Si", 0.3333, 0.0, 0.1511], ["Si", 0.1667, 0.1667, 0.1511], ["Si", 0.3333, 0.5, 0.1511], ["Si", 0.5, 0.8333, 0.1511], ["Si", 0.5, 0.3333, 0.1511], ["Si", 0.6667, 0.6667, 0.1511], ["Si", 0.8333, 0.0, 0.1511], ["Si", 0.6667, 0.1667, 0.1511], ["Si", 0.8333, 0.5, 0.1511], ["Si", 0.0, 0.8333, 0.1511], ["Si", 0.0, 0.3333, 0.1511], ["C", 1.0, 0.5, 0.1635], ["C", 0.1667, 0.8333, 0.1635], ["C", 0.0, 0.0, 0.1635], ["C", 0.1667, 0.3333, 0.1635], ["C", 0.3333, 0.6667, 0.1635], ["C", 0.3333, 0.1667, 0.1635], ["C", 0.5, 0.5, 0.1635], ["C", 0.6667, 0.8333, 0.1635], ["C", 0.5, 1.0, 0.1635], ["C", 0.6667, 0.3333, 0.1635], ["C", 0.8333, 0.6667, 0.1635], ["C", 0.8333, 0.1667, 0.1635], ["Si", 1.0, 0.5, 0.2014], ["Si", 0.1667, 0.8333, 0.2014], ["Si", 0.0, 0.0, 0.2014], ["Si", 0.1667, 0.3333, 0.2014], ["Si", 0.3333, 0.6667, 0.2014], ["Si", 0.3333, 0.1667, 0.2014], ["Si", 0.5, 0.5, 0.2014], ["Si", 0.6667, 0.8333, 0.2014], ["Si", 0.5, 1.0, 0.2014], ["Si", 0.6667, 0.3333, 0.2014], ["Si", 0.8333, 0.6667, 0.2014], ["Si", 0.8333, 0.1667, 0.2014], ["C", 0.1667, 0.6667, 0.214], ["C", 0.3333, 0.0, 0.214], ["C", 0.1667, 0.1667, 0.214], ["C", 0.3333, 0.5, 0.214], ["C", 0.5, 0.8333, 0.214], ["C", 0.5, 0.3333, 0.214], ["C", 0.6667, 0.6667, 0.214], ["C", 0.8333, 0.0, 0.214], ["C", 0.6667, 0.1667, 0.214], ["C", 0.8333, 0.5, 0.214], ["C", 0.0, 0.8333, 0.214], ["C", 0.0, 0.3333, 0.214], ["H", 0.1667, 0.6667, 0.2354], ["H", 0.3333, 0.0, 0.2354], ["H", 0.1667, 0.1667, 0.2354], ["H", 0.3333, 0.5, 0.2354], ["H", 0.5, 0.8333, 0.2354], ["H", 0.5, 0.3333, 0.2354], ["H", 0.6667, 0.6667, 0.2354], ["H", 0.8333, 0.0, 0.2354], ["H", 0.6667, 0.1667, 0.2354], ["H", 0.8333, 0.5, 0.2354], ["H", 0.0, 0.8333, 0.2354], ["H", 0.0, 0.3333, 0.2354], ["O", 0.8681, 0.3494, 0.6438], ["P", 0.6863, 0.0771, 0.8577], ["O", 0.3538, 0.0035, 0.927], ["O", 0.6294, 0.1618, 0.6217], ["P", 0.495, 0.4787, 0.9364], ["O", 0.8245, 0.307, 0.9266], ["O", 0.5232, 0.5203, 0.9672], ["P", 0.3256, 0.5354, 0.7866], ["O", 0.6507, 0.8007, 0.5812], ["O", 0.1336, 0.7996, 0.5805], ["O", 0.2793, 0.1921, 0.7876], ["O", 0.6243, 0.2379, 0.6684], ["P", 0.7269, 0.2253, 0.649], ["O", 0.4626, 0.7973, 0.932], ["O", 0.4639, 0.3902, 0.7398], ["N", 0.4244, 0.934, 0.8124], ["O", 0.7855, 0.2094, 0.8383], ["P", 0.1678, 0.2486, 0.8605], ["O", 0.8202, 0.6273, 0.901], ["N", 0.2424, 0.375, 0.5838], ["O", 0.0214, 0.245, 0.8514], ["O", 0.6012, 0.6274, 0.9226], ["P", 0.2825, 0.3097, 0.8023], ["P", 0.4575, 0.5358, 0.734], ["O", 0.1228, 0.4867, 0.9297], ["N", 0.7944, 0.1775, 0.8828], ["O", 0.143, 0.1658, 0.6179], ["P", 0.2761, 0.5356, 0.6025], ["O", 0.6579, 0.3051, 0.5802], ["O", 0.1445, 0.8142, 0.6593], ["O", 0.8746, 0.0183, 0.6241], ["P", 0.6462, 0.7689, 0.8531], ["O", 0.4894, 0.6978, 0.8559], ["O", 0.0317, 0.9002, 0.6229], ["O", 0.408, 0.3538, 0.6207], ["N", 0.8613, 0.7193, 0.6597], ["P", 0.2911, 0.2742, 0.6022], ["O", 0.2411, 0.3389, 0.8832], ["O", 0.7406, 0.7427, 0.836], ["N", 0.27, 0.9756, 0.8488], ["O", 0.9896, 0.5262, 0.5799], ["P", 0.2834, 0.779, 0.8062], ["O", 0.7176, 0.7952, 0.885], ["O", 0.4879, 0.2041, 0.8263], ["O", 0.205, 0.8441, 0.9685], ["O", 0.5548, 0.5348, 0.5794], ["O", 0.2586, 0.2921, 0.8338], ["P", 0.8341, 0.3219, 0.9579], ["P", 0.4431, 0.1485, 0.6777], ["O", 0.3441, 0.5373, 0.7554], ["P", 0.1098, 0.9671, 0.8427], ["N", 0.8054, 0.1687, 0.5828], ["P", 0.9144, 0.3003, 0.8597], ["P", 0.6663, 0.1691, 0.5918], ["O", 0.9874, 0.9989, 0.5817], ["O", 0.9613, 0.4743, 0.9681], ["O", 0.8365, 0.8443, 0.9272], ["O", 0.5265, 0.9994, 0.9674], ["P", 0.8269, 0.0083, 0.6566], ["O", 0.429, 0.0421, 0.6976], ["P", 0.229, 0.4871, 0.9475], ["P", 0.9945, 0.6629, 0.5915], ["N", 0.4361, 0.6261, 0.6138], ["P", 0.7458, 0.7075, 0.9057], ["O", 0.5886, 0.6746, 0.7322], ["P", 0.425, 0.05, 0.8316], ["P", 0.5768, 0.6586, 0.5999], ["O", 0.3109, 0.1704, 0.5818], ["P", 0.0089, 0.7729, 0.6464], ["O", 0.3039, 0.62, 0.968], ["O", 0.6959, 0.332, 0.9672], ["O", 0.5323, 0.0454, 0.8594], ["O", 0.3565, 0.456, 0.7086], ["O", 0.3499, 0.4779, 0.9314], ["O", 0.183, 0.3784, 0.7926], ["O", 0.0347, 0.8112, 0.8567], ["O", 0.2829, 0.1078, 0.9667], ["O", 0.8626, 0.6696, 0.5793], ["O", 0.9552, 0.0657, 0.673], ["P", 0.9405, 0.8593, 0.9493], ["O", 0.2076, 0.7641, 0.8867], ["O", 0.6646, 0.8684, 0.9665], ["O", 0.9699, 0.9834, 0.9686], ["O", 0.9594, 0.1588, 0.9188], ["O", 0.1739, 0.7759, 0.7881], ["O", 0.458, 0.2943, 0.6929], ["O", 0.6996, 0.6878, 0.6197], ["O", 0.0875, 0.91, 0.9354], ["O", 0.9846, 0.6533, 0.6214], ["O", 0.7069, 0.8447, 0.6579], ["P", 0.7056, 0.6917, 0.6538], ["N", 0.339, 0.6683, 0.7995], ["O", 0.1546, 0.4955, 0.6204], ["O", 0.9733, 0.4533, 0.8639], ["O", 0.7103, 0.9532, 0.8506], ["O", 0.2824, 0.636, 0.5778], ["O", 0.1115, 0.0811, 0.8648], ["O", 0.5025, 0.3521, 0.9287], ["O", 0.2003, 0.7146, 0.8363], ["O", 0.1768, 0.3522, 0.9677], ["O", 0.8737, 0.7154, 0.9659], ["P", 0.5746, 0.9157, 0.9471], ["O", 0.5773, 0.5742, 0.6656], ["P", 0.008, 0.0191, 0.6123], ["P", 0.1833, 0.7993, 0.86], ["P", 0.2503, 0.9734, 0.9479], ["O", 0.0596, 0.9875, 0.8172], ["O", 0.4229, 0.4719, 0.7989], ["O", 0.6811, 0.0338, 0.9259], ["O", 0.5211, 0.033, 0.5805], ["P", 0.8277, 0.1648, 0.9149], ["N", 0.8416, 0.1906, 0.9689], ["P", 0.356, 0.3027, 0.7144], ["O", 0.2177, 0.175, 0.7195], ["O", 0.3603, 0.1222, 0.6528], ["O", 0.7285, 0.0785, 0.657]]}, "structure_after_r2scan": {"lattice_angstrom": [[9.228, 5.328, 0.0], [-9.228, 5.328, 0.0], [0.0, 0.0, 50.002]], "sites_fractional": [["Si", 0.9982, 0.4998, 0.5468], ["Si", 0.1629, 0.8288, 0.5473], ["Si", 0.9969, 0.9996, 0.5486], ["Si", 0.1795, 0.3412, 0.5503], ["Si", 0.3267, 0.6624, 0.5466], ["Si", 0.3287, 0.1665, 0.549], ["Si", 0.5079, 0.5048, 0.5473], ["Si", 0.6636, 0.8281, 0.5488], ["Si", 0.5028, 0.0033, 0.5478], ["Si", 0.6647, 0.3281, 0.5473], ["Si", 0.8355, 0.666, 0.5461], ["Si", 0.8301, 0.1665, 0.5498], ["C", 0.1637, 0.6662, 0.5339], ["C", 0.3312, 0.9992, 0.5373], ["C", 0.1642, 0.1673, 0.5365], ["C", 0.3396, 0.5033, 0.5349], ["C", 0.4979, 0.8325, 0.5367], ["C", 0.498, 0.3319, 0.5365], ["C", 0.6713, 0.669, 0.5345], ["C", 0.8306, 0.9983, 0.5369], ["C", 0.6666, 0.166, 0.5338], ["C", 0.8301, 0.4966, 0.5347], ["C", 0.0008, 0.8359, 0.5352], ["C", 0.0046, 0.3342, 0.5378], ["Si", 0.1659, 0.6665, 0.497], ["Si", 0.3327, 0.9999, 0.4982], ["Si", 0.1658, 0.1672, 0.4982], ["Si", 0.3343, 0.5003, 0.4975], ["Si", 0.5, 0.8334, 0.4981], ["Si", 0.4993, 0.3328, 0.498], ["Si", 0.6677, 0.6674, 0.4972], ["Si", 0.8325, 0.9995, 0.4984], ["Si", 0.6669, 0.1665, 0.4972], ["Si", 0.8322, 0.4987, 0.4973], ["Si", 0.0001, 0.8342, 0.4975], ["Si", 0.0011, 0.3333, 0.4986], ["C", 0.1667, 0.5, 0.4852], ["C", 0.3333, 0.8333, 0.4852], ["C", 0.1667, 1.0, 0.4852], ["C", 0.3333, 0.3333, 0.4852], ["C", 0.5, 0.6667, 0.4852], ["C", 0.5, 0.1667, 0.4852], ["C", 0.6667, 0.5, 0.4852], ["C", 0.8333, 0.8333, 0.4852], ["C", 0.6667, 1.0, 0.4852], ["C", 0.8333, 0.3333, 0.4852], ["C", 0.0, 0.6667, 0.4852], ["C", 0.0, 0.1667, 0.4852], ["Si", 0.1667, 0.5, 0.4474], ["Si", 0.3333, 0.8333, 0.4474], ["Si", 0.1667, 1.0, 0.4474], ["Si", 0.3333, 0.3333, 0.4474], ["Si", 0.5, 0.6667, 0.4474], ["Si", 0.5, 0.1667, 0.4474], ["Si", 0.6667, 0.5, 0.4474], ["Si", 0.8333, 0.8333, 0.4474], ["Si", 0.6667, 1.0, 0.4474], ["Si", 0.8333, 0.3333, 0.4474], ["Si", 0.0, 0.6667, 0.4474], ["Si", 0.0, 0.1667, 0.4474], ["C", 0.1667, 0.6667, 0.4347], ["C", 0.3333, 0.0, 0.4347], ["C", 0.1667, 0.1667, 0.4347], ["C", 0.3333, 0.5, 0.4347], ["C", 0.5, 0.8333, 0.4347], ["C", 0.5, 0.3333, 0.4347], ["C", 0.6667, 0.6667, 0.4347], ["C", 0.8333, 0.0, 0.4347], ["C", 0.6667, 0.1667, 0.4347], ["C", 0.8333, 0.5, 0.4347], ["C", 0.0, 0.8333, 0.4347], ["C", 0.0, 0.3333, 0.4347], ["Si", 0.1667, 0.6667, 0.397], ["Si", 0.3333, 0.0, 0.397], ["Si", 0.1667, 0.1667, 0.397], ["Si", 0.3333, 0.5, 0.397], ["Si", 0.5, 0.8333, 0.397], ["Si", 0.5, 0.3333, 0.397], ["Si", 0.6667, 0.6667, 0.397], ["Si", 0.8333, 0.0, 0.397], ["Si", 0.6667, 0.1667, 0.397], ["Si", 0.8333, 0.5, 0.397], ["Si", 0.0, 0.8333, 0.397], ["Si", 0.0, 0.3333, 0.397], ["C", 1.0, 0.5, 0.3845], ["C", 0.1667, 0.8333, 0.3845], ["C", 0.0, 0.0, 0.3845], ["C", 0.1667, 0.3333, 0.3845], ["C", 0.3333, 0.6667, 0.3845], ["C", 0.3333, 0.1667, 0.3845], ["C", 0.5, 0.5, 0.3845], ["C", 0.6667, 0.8333, 0.3845], ["C", 0.5, 1.0, 0.3845], ["C", 0.6667, 0.3333, 0.3845], ["C", 0.8333, 0.6667, 0.3845], ["C", 0.8333, 0.1667, 0.3845], ["Si", 1.0, 0.5, 0.3466], ["Si", 0.1667, 0.8333, 0.3466], ["Si", 0.0, 0.0, 0.3466], ["Si", 0.1667, 0.3333, 0.3466], ["Si", 0.3333, 0.6667, 0.3466], ["Si", 0.3333, 0.1667, 0.3466], ["Si", 0.5, 0.5, 0.3466], ["Si", 0.6667, 0.8333, 0.3466], ["Si", 0.5, 1.0, 0.3466], ["Si", 0.6667, 0.3333, 0.3466], ["Si", 0.8333, 0.6667, 0.3466], ["Si", 0.8333, 0.1667, 0.3466], ["C", 0.1667, 0.6667, 0.334], ["C", 0.3333, 0.0, 0.334], ["C", 0.1667, 0.1667, 0.334], ["C", 0.3333, 0.5, 0.334], ["C", 0.5, 0.8333, 0.334], ["C", 0.5, 0.3333, 0.334], ["C", 0.6667, 0.6667, 0.334], ["C", 0.8333, 0.0, 0.334], ["C", 0.6667, 0.1667, 0.334], ["C", 0.8333, 0.5, 0.334], ["C", 0.0, 0.8333, 0.334], ["C", 0.0, 0.3333, 0.334], ["H", 0.1667, 0.6667, 0.3126], ["H", 0.3333, 0.0, 0.3126], ["H", 0.1667, 0.1667, 0.3126], ["H", 0.3333, 0.5, 0.3126], ["H", 0.5, 0.8333, 0.3126], ["H", 0.5, 0.3333, 0.3126], ["H", 0.6667, 0.6667, 0.3126], ["H", 0.8333, 0.0, 0.3126], ["H", 0.6667, 0.1667, 0.3126], ["H", 0.8333, 0.5, 0.3126], ["H", 0.0, 0.8333, 0.3126], ["H", 0.0, 0.3333, 0.3126], ["Si", 0.9939, 0.4954, 0.0006], ["Si", 0.174, 0.8332, 0.0011], ["Si", 0.9939, 0.9977, 0.0012], ["Si", 0.1677, 0.3347, 0.0002], ["Si", 0.3255, 0.6543, 0.9997], ["Si", 0.3236, 0.154, 0.9985], ["Si", 0.5033, 0.5017, 0.9991], ["Si", 0.6643, 0.8379, 0.9994], ["Si", 0.5053, 0.9985, 0.0003], ["Si", 0.6675, 0.33, 0.9996], ["Si", 0.8405, 0.6737, 0.9998], ["Si", 0.8359, 0.1694, 0.0015], ["C", 0.1631, 0.6622, 0.0122], ["C", 0.3382, 0.9997, 0.0128], ["C", 0.1637, 0.1648, 0.0116], ["C", 0.3366, 0.4972, 0.0131], ["C", 0.4939, 0.8264, 0.012], ["C", 0.4962, 0.328, 0.0094], ["C", 0.6706, 0.6709, 0.011], ["C", 0.8307, 0.9993, 0.0133], ["C", 0.666, 0.1658, 0.0137], ["C", 0.8304, 0.502, 0.0123], ["C", 0.0059, 0.8363, 0.0128], ["C", 0.0038, 0.336, 0.0138], ["Si", 0.1657, 0.6654, 0.0503], ["Si", 0.3349, 0.0005, 0.0504], ["Si", 0.166, 0.1665, 0.0501], ["Si", 0.3341, 0.4997, 0.0504], ["Si", 0.4985, 0.8315, 0.0501], ["Si", 0.4988, 0.3316, 0.0494], ["Si", 0.6675, 0.6679, 0.0498], ["Si", 0.8325, 0.9999, 0.0507], ["Si", 0.6661, 0.1665, 0.0507], ["Si", 0.8326, 0.5005, 0.0503], ["Si", 0.0011, 0.8337, 0.0506], ["Si", 0.0011, 0.3342, 0.0507], ["C", 0.1667, 0.5, 0.0628], ["C", 0.3333, 0.8333, 0.0628], ["C", 0.1667, 1.0, 0.0628], ["C", 0.3333, 0.3333, 0.0628], ["C", 0.5, 0.6667, 0.0628], ["C", 0.5, 0.1667, 0.0628], ["C", 0.6667, 0.5, 0.0628], ["C", 0.8333, 0.8333, 0.0628], ["C", 0.6667, 1.0, 0.0628], ["C", 0.8333, 0.3333, 0.0628], ["C", 0.0, 0.6667, 0.0628], ["C", 0.0, 0.1667, 0.0628], ["Si", 0.1667, 0.5, 0.1007], ["Si", 0.3333, 0.8333, 0.1007], ["Si", 0.1667, 1.0, 0.1007], ["Si", 0.3333, 0.3333, 0.1007], ["Si", 0.5, 0.6667, 0.1007], ["Si", 0.5, 0.1667, 0.1007], ["Si", 0.6667, 0.5, 0.1007], ["Si", 0.8333, 0.8333, 0.1007], ["Si", 0.6667, 1.0, 0.1007], ["Si", 0.8333, 0.3333, 0.1007], ["Si", 0.0, 0.6667, 0.1007], ["Si", 0.0, 0.1667, 0.1007], ["C", 0.1667, 0.6667, 0.1133], ["C", 0.3333, 0.0, 0.1133], ["C", 0.1667, 0.1667, 0.1133], ["C", 0.3333, 0.5, 0.1133], ["C", 0.5, 0.8333, 0.1133], ["C", 0.5, 0.3333, 0.1133], ["C", 0.6667, 0.6667, 0.1133], ["C", 0.8333, 0.0, 0.1133], ["C", 0.6667, 0.1667, 0.1133], ["C", 0.8333, 0.5, 0.1133], ["C", 0.0, 0.8333, 0.1133], ["C", 0.0, 0.3333, 0.1133], ["Si", 0.1667, 0.6667, 0.1511], ["Si", 0.3333, 0.0, 0.1511], ["Si", 0.1667, 0.1667, 0.1511], ["Si", 0.3333, 0.5, 0.1511], ["Si", 0.5, 0.8333, 0.1511], ["Si", 0.5, 0.3333, 0.1511], ["Si", 0.6667, 0.6667, 0.1511], ["Si", 0.8333, 0.0, 0.1511], ["Si", 0.6667, 0.1667, 0.1511], ["Si", 0.8333, 0.5, 0.1511], ["Si", 0.0, 0.8333, 0.1511], ["Si", 0.0, 0.3333, 0.1511], ["C", 1.0, 0.5, 0.1635], ["C", 0.1667, 0.8333, 0.1635], ["C", 0.0, 0.0, 0.1635], ["C", 0.1667, 0.3333, 0.1635], ["C", 0.3333, 0.6667, 0.1635], ["C", 0.3333, 0.1667, 0.1635], ["C", 0.5, 0.5, 0.1635], ["C", 0.6667, 0.8333, 0.1635], ["C", 0.5, 1.0, 0.1635], ["C", 0.6667, 0.3333, 0.1635], ["C", 0.8333, 0.6667, 0.1635], ["C", 0.8333, 0.1667, 0.1635], ["Si", 1.0, 0.5, 0.2014], ["Si", 0.1667, 0.8333, 0.2014], ["Si", 0.0, 0.0, 0.2014], ["Si", 0.1667, 0.3333, 0.2014], ["Si", 0.3333, 0.6667, 0.2014], ["Si", 0.3333, 0.1667, 0.2014], ["Si", 0.5, 0.5, 0.2014], ["Si", 0.6667, 0.8333, 0.2014], ["Si", 0.5, 1.0, 0.2014], ["Si", 0.6667, 0.3333, 0.2014], ["Si", 0.8333, 0.6667, 0.2014], ["Si", 0.8333, 0.1667, 0.2014], ["C", 0.1667, 0.6667, 0.214], ["C", 0.3333, 0.0, 0.214], ["C", 0.1667, 0.1667, 0.214], ["C", 0.3333, 0.5, 0.214], ["C", 0.5, 0.8333, 0.214], ["C", 0.5, 0.3333, 0.214], ["C", 0.6667, 0.6667, 0.214], ["C", 0.8333, 0.0, 0.214], ["C", 0.6667, 0.1667, 0.214], ["C", 0.8333, 0.5, 0.214], ["C", 0.0, 0.8333, 0.214], ["C", 0.0, 0.3333, 0.214], ["H", 0.1667, 0.6667, 0.2354], ["H", 0.3333, 0.0, 0.2354], ["H", 0.1667, 0.1667, 0.2354], ["H", 0.3333, 0.5, 0.2354], ["H", 0.5, 0.8333, 0.2354], ["H", 0.5, 0.3333, 0.2354], ["H", 0.6667, 0.6667, 0.2354], ["H", 0.8333, 0.0, 0.2354], ["H", 0.6667, 0.1667, 0.2354], ["H", 0.8333, 0.5, 0.2354], ["H", 0.0, 0.8333, 0.2354], ["H", 0.0, 0.3333, 0.2354], ["O", 0.8704, 0.3311, 0.6449], ["P", 0.68, 0.036, 0.8604], ["O", 0.3508, 0.9985, 0.9271], ["O", 0.6307, 0.1597, 0.6217], ["P", 0.4872, 0.4689, 0.9368], ["O", 0.8218, 0.299, 0.9262], ["O", 0.524, 0.5269, 0.9669], ["P", 0.3306, 0.4898, 0.7895], ["O", 0.6479, 0.795, 0.5814], ["O", 0.1318, 0.7951, 0.5805], ["O", 0.276, 0.1384, 0.7915], ["O", 0.6234, 0.2241, 0.669], ["P", 0.7257, 0.2125, 0.6499], ["O", 0.4581, 0.788, 0.9332], ["O", 0.4566, 0.3459, 0.7408], ["N", 0.4274, 0.8863, 0.815], ["O", 0.7796, 0.1504, 0.8381], ["P", 0.1654, 0.2077, 0.8627], ["O", 0.8349, 0.5951, 0.9137], ["N", 0.2413, 0.371, 0.5839], ["O", 0.0181, 0.1991, 0.8524], ["O", 0.599, 0.6017, 0.92], ["P", 0.2833, 0.2615, 0.8047], ["P", 0.458, 0.496, 0.7354], ["O", 0.1129, 0.4711, 0.9297], ["N", 0.794, 0.1554, 0.8833], ["O", 0.1368, 0.1612, 0.6178], ["P", 0.2755, 0.5328, 0.6028], ["O", 0.6594, 0.3032, 0.5802], ["O", 0.144, 0.7972, 0.6597], ["O", 0.8684, 0.0003, 0.6241], ["P", 0.6167, 0.7218, 0.8586], ["O", 0.4856, 0.6698, 0.8745], ["O", 0.0406, 0.898, 0.6236], ["O", 0.4051, 0.347, 0.6208], ["N", 0.8619, 0.7154, 0.6596], ["P", 0.2867, 0.2681, 0.6026], ["O", 0.2316, 0.2988, 0.8857], ["O", 0.6491, 0.6822, 0.8329], ["N", 0.2675, 0.9369, 0.8487], ["O", 0.9886, 0.5226, 0.5797], ["P", 0.2856, 0.7305, 0.8089], ["O", 0.7513, 0.7273, 0.8804], ["O", 0.4938, 0.1619, 0.8262], ["O", 0.202, 0.8397, 0.9684], ["O", 0.5529, 0.5295, 0.5794], ["O", 0.2605, 0.2519, 0.8366], ["P", 0.8335, 0.3199, 0.9572], ["P", 0.4355, 0.1201, 0.6765], ["O", 0.3568, 0.5066, 0.7586], ["P", 0.1067, 0.9287, 0.8449], ["N", 0.804, 0.1638, 0.5828], ["P", 0.9115, 0.2582, 0.8577], ["P", 0.6661, 0.1661, 0.5921], ["O", 0.9867, 0.9897, 0.582], ["O", 0.9597, 0.472, 0.9678], ["O", 0.8289, 0.8249, 0.9266], ["O", 0.5244, 0.9954, 0.9675], ["P", 0.8173, 0.9912, 0.6569], ["O", 0.4243, 0.0086, 0.6948], ["P", 0.2243, 0.4801, 0.9471], ["P", 0.9932, 0.6584, 0.5916], ["N", 0.4351, 0.621, 0.614], ["P", 0.7562, 0.6698, 0.9075], ["O", 0.5917, 0.6306, 0.7319], ["P", 0.4242, 0.0078, 0.8318], ["P", 0.5759, 0.6526, 0.6002], ["O", 0.306, 0.1646, 0.5818], ["P", 0.0102, 0.7649, 0.6472], ["O", 0.2913, 0.6118, 0.968], ["O", 0.6954, 0.3296, 0.9667], ["O", 0.5277, 0.0067, 0.8617], ["O", 0.3479, 0.4186, 0.711], ["O", 0.3509, 0.4832, 0.931], ["O", 0.1864, 0.3305, 0.794], ["O", 0.0347, 0.7722, 0.8587], ["O", 0.2751, 0.1001, 0.9669], ["O", 0.8618, 0.6657, 0.5793], ["O", 0.9455, 0.0502, 0.6732], ["P", 0.9353, 0.8504, 0.9489], ["O", 0.2112, 0.7378, 0.8891], ["O", 0.6637, 0.8656, 0.9667], ["O", 0.9619, 0.9742, 0.9682], ["O", 0.9557, 0.1465, 0.9214], ["O", 0.1789, 0.7272, 0.79], ["O", 0.4419, 0.2582, 0.6928], ["O", 0.6986, 0.6791, 0.6195], ["O", 0.084, 0.9049, 0.9353], ["O", 0.9813, 0.646, 0.6212], ["O", 0.6973, 0.8275, 0.6583], ["P", 0.7028, 0.6787, 0.6542], ["N", 0.3393, 0.6156, 0.8045], ["O", 0.1526, 0.4937, 0.6201], ["O", 0.9668, 0.4119, 0.858], ["O", 0.7046, 0.9082, 0.8593], ["O", 0.2824, 0.6324, 0.5779], ["O", 0.1141, 0.042, 0.8679], ["O", 0.478, 0.3304, 0.9329], ["O", 0.2029, 0.6741, 0.8393], ["O", 0.1806, 0.347, 0.9675], ["O", 0.8742, 0.7098, 0.9664], ["P", 0.5714, 0.9099, 0.9472], ["O", 0.5762, 0.5549, 0.6649], ["P", 0.0063, 0.0094, 0.6129], ["P", 0.1854, 0.764, 0.8618], ["P", 0.2458, 0.9683, 0.9477], ["O", 0.0429, 0.9469, 0.8209], ["O", 0.4254, 0.4213, 0.801], ["O", 0.6765, 0.0262, 0.9264], ["O", 0.5206, 0.0314, 0.5805], ["P", 0.8269, 0.1545, 0.9154], ["N", 0.8404, 0.1897, 0.9689], ["P", 0.345, 0.2637, 0.7156], ["O", 0.2067, 0.1367, 0.7208], ["O", 0.363, 0.1032, 0.6507], ["O", 0.7175, 0.0584, 0.6558]]}, "definitions": "The barrier for holes is the channel's valence edge less the insulator's, and that for electrons is the insulator's conduction edge less the channel's. By our own rule, the glass's valence edge passes over one filled level for every 20 anions, which in oxides usually puts it 0.2 to 0.7 eV under the highest, and with nitrogen can put it further. Its conduction edge passes over up to as many empty levels that are spread over fewer than ten atoms.", "run_times": ["r²SCAN and HSE06 on the channel's crystal (8 atoms): 8 s on 16 vCPUs (Intel Xeon).", "melt, quench and vibrations of the glass with PET-MAD, 6 runs (115 atoms): 1,892 to 2,780 s each on 4 vCPUs (AMD EPYC).", "r²SCAN relaxation of the glass in the DFT code, 4 runs (115 atoms): 360 to 850 s each on 16 vCPUs (AMD EPYC, Intel Xeon).", "levels of the glass in the DFT code, once with HSE06 and twice with dielectric-dependent PBE0, 4 runs (115 atoms): 270 to 405 s each on 16 vCPUs (AMD EPYC).", "r²SCAN relaxation of the glass in the DFT code, with no result, 2 runs: 661 to 1,967 s each on 16 vCPUs (AMD EPYC).", "melt and quench of the insulator on the channel with PET-MAD, 10 runs (284 atoms): 868 to 2,137 s each on 16 vCPUs (AMD EPYC, Intel Xeon).", "r²SCAN relaxation of the stack in the DFT code, 10 runs (380 atoms): 439 to 1,037 s each on 16 vCPUs (Intel Xeon)."]}